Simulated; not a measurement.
{"formula": "Mg5Se4S", "space_group": "Immm", "property": "electronic permittivity and Born charges", "method": {"name": "HSE06 perturbation theory, with the ions held, on the structure from r²SCAN", "program": "dft", "known_error": "In our tests of HSE06 on 19 crystals without moments, the electronic permittivity was typically 2% from the measured one, and at worst 35% too low."}, "notes": ["Those differ slightly, which adds to the error of any difference between the runs, and can by itself fail a check.", "The indices and the reflectance, at normal incidence, hold well below the gap and above the vibrations, and the polarisability is by Clausius and Mossotti's relation. A single permittivity is a mean over directions, and the single index and the reflectance follow from the mean electronic permittivity. The principal indices are listed lowest first, and the birefringence is their spread.", "Tensors have x along a and y in the plane of a and b, and a Born tensor is that of the atom at its site's listed position, with a row for each direction of the field. An element's sites are numbered in the structure's order.", "The structure's stability wasn't tested in HSE06.", "The remaining notes are on the crystal's structure and ground state.", "The gap in r²SCAN is typically 20 to 30% too narrow, by our tests."], "caution": "Some of these results are doubtful; see the notes after them.", "values": {"electronic_permittivity": 5.64, "refractive_index": 2.37, "principal_refractive_indices": [2.374, 2.374, 2.377], "birefringence": 0.003, "reflectance_below_the_gap": 0.166, "electronic_polarisability_Å3_per_formula_unit": 28.9, "electronic_permittivity_tensor": [[5.65, 0, 0], [0, 5.64, 0], [0, 0, 5.63]], "born_charges_e": [{"site": "Mg1", "mean": 2.43, "tensor": [[2.47, 0, 0], [0, 2.3, 0], [0, 0, 2.53]]}, {"site": "Mg2", "mean": 2.42, "tensor": [[2.41, 0, 0], [0, 2.45, 0], [0, 0, 2.39]]}, {"site": "Mg3", "mean": 2.44, "tensor": [[2.42, 0, 0], [0, 2.47, 0], [0, 0, 2.43]]}, {"site": "Se1", "mean": -2.38, "tensor": [[-2.37, 0, 0], [0, -2.35, 0], [0, 0, -2.41]]}, {"site": "Se2", "mean": -2.41, "tensor": [[-2.43, 0, 0], [0, -2.43, 0], [0, 0, -2.36]]}, {"site": "S", "mean": -2.58, "tensor": [[-2.54, 0, 0], [0, -2.58, 0], [0, 0, -2.61]]}]}, "structure": {"cell": {"a": 3.83, "b": 5.422, "c": 19.167}, "sites": [["Mg", "2a", 0, 0, 0], ["Mg", "4i", 0, 0, 0.2016], ["Mg", "4i", 0, 0, 0.4055], ["Se", "4j", 0.5, 0, 0.0991], ["Se", "4j", 0.5, 0, 0.302], ["S", "2d", 0.5, 0, 0.5]], "relaxed_in": "r²SCAN", "starting_structure": "a calculated one from the Alexandria database"}, "ground_state": {"method": "r²SCAN", "program": "dft", "energy_above_hull_meV_per_atom": 17, "magnetic_order": "none"}, "notes_on_the_results": {"notes": ["The field's k-mesh was a little too coarse. So HSE06's response is corrected by two thirds of the change that r²SCAN shows from that mesh to a converged one, since HSE06's electronic permittivity changed by about that share in our tests. Uncorrected, the mean electronic permittivity is 5.51."]}, "run_times": {"this_property": ["HSE06 single point (10 atoms, 25 k-points): 10 s on 16 vCPUs (AMD EPYC).", "HSE06 DFPT permittivity and Born charges with their ground state (10 atoms, 25 k-points): 6.4 min on 16 vCPUs (AMD EPYC).", "r²SCAN DFPT permittivity and Born charges with their ground state (10 atoms, 25 k-points): 65 s on 4 vCPUs (AMD EPYC).", "r²SCAN DFPT permittivity and Born charges with their ground state (10 atoms, 80 k-points, further k-points of its own for the field's response): 18 s on 16 vCPUs (AMD EPYC).", "Together these used 1.9 vCPU-hours."]}}